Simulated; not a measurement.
{"formula": "In4GeSb2Te", "space_group": "I-42m", "property": "surface energy and band edges", "of": {"face": "(0 0 1)", "terminations": ["half a plane of In, with GeTe at 1.58 Å beneath it as cut", "half a plane of In, with 2 Sb at 1.64 Å beneath it as cut"]}, "method": {"name": "r²SCAN+rVV10 on a slab, with HSE06 for the band edges that are marked so", "program": "dft", "known_error": "In our tests on ten faces, ionisation energies were on average 0.4 eV off in HSE06 and 0.8 in r²SCAN, and up to 1.1 and 1.7 too low (MgO), and seven faces' affinities 0.3 and 0.4 eV off on average, and up to 0.9 and 1.2; the surface energy is untested."}, "notes": ["The cut leaves half of one plane on each side, and a face that ends in a whole plane can have very different values.", "The cut breaks 4.8 In–Sb (2.82 Å), 2.4 In–Ge (2.61 Å) and 2.4 In–Te (2.94 Å) bonds per nm², for the two new faces together.", "The slab's two sides differ, so its energy and stress are their means, and any pair of numbers is in the order of the terminations.", "The slab is bare and stoichiometric. A learned potential (PET-OMat) chose its cut and starting positions, from which r²SCAN+rVV10 relaxed it, with its middle held. A reconstruction may have been missed.", "The remaining notes are on the crystal's structure and ground state.", "Without spin–orbit coupling, a narrow gap in r²SCAN+rVV10 of a compound of Sb, Te, Hg or Tl can be too wide as well as too narrow.", "With spin–orbit coupling a gap in r²SCAN+rVV10 is usually too narrow, so it needn't be nearer the real one than the gap without."], "caution": "Some of these results are doubtful; see the notes after them.", "structure": {"cell": {"a": 6.442, "c": 12.903}, "sites": [["In", "8i", 0.2283, 0.2283, 0.1225], ["Ge", "2a", 0, 0, 0], ["Sb", "4d", 0, 0.5, 0.25], ["Te", "2b", 0, 0, 0.5]], "relaxed_in": "r²SCAN+rVV10", "starting_structure": "a calculated one from the Materials Project", "slab": {"atoms": 24, "thickness_A": 19.4, "surface_cell": {"a": 6.44, "b": 6.44, "gamma": 90.0}}}, "values": {"mean_surface_energy_J_per_m2": 0.68, "ionisation_energy_eV": [4.55, 4.54], "electron_affinity_eV": [4.41, 4.4], "ionisation_energy_hse06_eV": [4.62, 4.63], "electron_affinity_hse06_eV": [4.23, 4.24], "mean_tensile_surface_stress_averaged_over_directions_N_per_m": 0.4, "outer_atoms_move_out_from_slab_middle_A": [{"In": -1.32}, {"In": -1.42}]}, "ground_state": {"method": "r²SCAN+rVV10", "program": "dft", "energy_above_hull_meV_per_atom": 6, "magnetic_order": "none"}, "notes_on_the_results": {"notes": ["Relaxing moves In atoms by up to 1.4 Å, so the values are of a face that has rearranged, and may no longer end as it was cut.", "The values leave out spin–orbit coupling, which takes the crystal's gap from 0.14 to 0.00 eV, and can move both band edges. If it inverts the bands, the real face may have states that cross the gap.", "Another cut of this face gives 0.69 J/m²."]}, "run_times": {"this_property": ["The learned potential PET-OMat, first guess at the structure, which DFT may not use (8 atoms): 12 s on 4 vCPUs (Intel Xeon).", "The learned potential PET-OMat, screening and relaxations of candidate slabs, 3 runs (at most 128 atoms): from 37 s (1 face) to 11 min (13 faces) on 16 vCPUs (Intel Xeon), summing to 13 min.", "r²SCAN+rVV10 single point, 22 runs: from 19 s (16 atoms, 25 k-points, cell with vacuum) to 1.8 min (40 atoms, 49 k-points, cell with vacuum) on 16 vCPUs (AMD EPYC), summing to 18 min.", "r²SCAN+rVV10 single point, 4 runs: from 20 s (8 atoms, 128 k-points) to 48 s (16 atoms, 60 k-points) on 4 vCPUs (AMD EPYC), summing to 1.9 min.", "r²SCAN+rVV10 relaxation in a fixed cell, 8 runs (cell with vacuum): from 26 s (16 atoms, 16 k-points, 5 steps) to 3.8 min (32 atoms, 8 k-points, 20 steps) on 16 vCPUs (AMD EPYC), summing to 15 min.", "r²SCAN+rVV10 single point with band energies, 4 runs (cell with vacuum): from 59 s (24 atoms, 25 k-points, bands at 13 k-points) to 3.2 min (64 atoms, 10 k-points, bands at 14 k-points) on 16 vCPUs (AMD EPYC), summing to 8.5 min.", "r²SCAN+rVV10 single point with band energies (8 atoms, 75 k-points, bands at 1 k-point): 12 s on 4 vCPUs (AMD EPYC).", "HSE06 single point with band energies, 3 runs (8 atoms, 75 k-points): from 45 s (bands at 3 k-points) to 46 s (bands at 2 k-points) on 16 vCPUs (AMD EPYC), summing to 2.3 min.", "HSE06 single point, 3 runs (cell with vacuum): from 5.2 min (16 atoms, 9 k-points) to 38 min (32 atoms, 6 k-points) on 16 vCPUs (AMD EPYC), summing to 56 min.", "HSE06 single point (48 atoms, 6 k-points, cell with vacuum): 2.5 h on 32 vCPUs (AMD EPYC).", "Together these used 110 vCPU-hours.", "These runs were for 6 cuts of its faces together."]}}